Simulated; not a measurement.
{"what": "the O 1s and Si 2p XPS lines at a defect", "defect": "interstitial O", "place": "0.5 Å into the Si from interface 2, Si(001) under Si₄O₅N₂", "stack": "Si₄O₅N₂ on Si(001)", "series": ["XPS lines: interstitial O in a stack of Si₄O₅N₂ on Si(001), by its depth at interface 2, Si(001) under Si₄O₅N₂"], "model": "The clean cell has 236 atoms and is 11.5 × 11.5 Å in the plane. It repeats 18 Å of Si and 11 Å of amorphous Si₄O₅N₂, with no vacuum. In the plane the Si has r²SCAN's lattice constant (a = 5.444 Å). The film is one small, fully bonded network of about 2.4 g/cm³, which stands in for the glass. The channel's atoms with one, two and three bonds to O or N number 4, 4 and 1 at interface 1, and 4, 5 and 3 at interface 2. The cell is one of 48 networks that were annealed by switching bonds under a model of springs, with six H atoms on chosen sorts of site. The learned potential PET-MAD relaxed the lowest, and r²SCAN chose among eight for a low energy, a clean gap, a small field in the channel and a usual density. The cell was aged until 47 anneals and pushes with PET-MAD proposed nothing that r²SCAN put 0.01 eV lower. r²SCAN then relaxed its atoms and its period. A real interface has many local structures, and this is only one.", "method": "XPS binding energies by ΔSCF in VASP 6.6.1, with plane waves to 420 eV and PAW potentials, in the screened hybrid HSE06, the meta-GGA r²SCAN and the GGA PBEsol, each self-consistent. A binding energy is the total energy with one core electron taken from one atom, less the ground state's, with the atoms held. The valence electrons relax about the hole. The hole is spherical and has no spin, and the other core electrons are frozen, so there are no multiplets, spin–orbit splittings, satellites or widths. The structures were relaxed beforehand in our DFT code's HSE06. The runs have the one k-point (¼, ¼, ¼). The electron leaves the cell, and the hole's periodic images are removed by this study's own solution of Komsa and Pasquarello's model, with the layers' calculated optical permittivities. That leaves a lone hole at its nearest interface, with the thick layer on each side going on for ever, and with any layer of under 8.5 Å between them as it is. No layer has free carriers. The defect has the lowest form that a search found near its site, from starts that were built by rule or proposed by learned potentials. It's named as it was built, and its bonds show what it became. Only a few of the added and near atoms have a hole. Most near ones were picked for a bond to an added atom or for the largest change of their potential in our DFT code, so they aren't typical. Each charge has the spin that a search for lower electronic states found in our DFT code, and keeps it with the hole. Of the charges that stayed at the defect, those given are up to three that HSE06 has lowest as the Fermi level crosses the gap of Si, with the one at its top, and the neutral one of a bare O vacancy. None under −4 was tried, and those over +4 only for some impurities and added protons. The defect's own images are removed by that model too, with static permittivities, and its cell is lined up with the clean stack at the far atoms. The PAW files are H, N, O and Si_GW. VASP's warning from BRMIX comes once, as a charged cell's run starts from neutral atoms' densities, and is harmless there. Where mixing didn't settle, a run went on by direct minimisation, and any error from FEXCP is that first try's.", "known_errors": "Against measurements, this study's HSE06 values (r²SCAN's at metals) were off on average by 0.32 eV (28.4%) in 55 shifts of atoms at interfaces or defects (with the right sign in 50 of the 51 of 0.3 eV or more), 0.33 eV (12.1%) in 16 shifts between layers (with the right sign in 16 of the 16 of 0.3 eV or more) and 0.42 eV (42% of a typical shift of 1 eV) in 38 lines counted from another element's or from a metal's Fermi level. Our marks are 25% with nine right signs in ten for each of the first two groups, and 0.5 eV for the third. By those, the first misses. Without GeO₂'s values, whose miss led us to change Ge's PAW file, the first group was 0.29 eV (26.6%) off, and the first misses. 49 more measured values have no calculated one. A measured peak's assignment to a bonding is itself often inferred, and some were measured on another shell, as Ga's and Ge's 3d. Of the shifts in the first two groups, O's 12 were 0.50 eV (32.1%) off; Si's 36 were 0.20 eV (10.8%) off. As a test of the frozen core, HSE06's shifts between gas molecules were set against all-electron ΔSCF in PySCF: O 1s was, on average over 15 shifts, 0.02 eV (1%) off; Si 2p was, on average over 5 shifts, 0.26 eV (12%) too large. In r²SCAN, a cell of twice the area moved six shifts in three clean stacks by up to 0.04 eV (4% of a shift of 1 eV), and a 4 × 4 mesh of k-points by up to 0.01. A shift between two layers includes this model's interface dipole. Its error can only be judged from the band offsets, which have the functional's own error too. Over this study's defects the size checks average 0.02, 0.03 and 0.07 eV at charges 0, ±1 and ±2 (about 9, 3 and 6% of the initial-state changes), though far-reaching forms have none. At ±3 and ±4, where few have one, the correction for the defect's images averages 0.4 eV (25%). No higher charge has one, so those are the least sure. ", "conventions": "A shift is positive where the binding energy is higher, and counts from a layer's mean line in the clean stack: O 1s from that of the amorphous Si₄O₅N₂ and Si 2p from that of the Si. A mean line is that of the layer's regular inner atoms, with their mean initial state and the mean screening of up to three of them. A shift's initial-state part is that of the core's Kohn–Sham level in the ground state, and its final-state part is the rest, which comes from how the hole is screened. Each binding energy is calculated as a difference from the same line in a gas, and put on an absolute scale by the measured O 1s at 539.9 eV in H₂O (as given in Huang, J. Chem. Theory Comput., 20, 7990, 2024) and Si 2p at 107.3 eV in SiH₄ (as given in Ozaki, arXiv:1607.05544, 2016). A shift uses no measured value. The valence edge of Si is its bulk's, at the layer's middle in the clean stack, in each functional's own bands, and a crystal's includes spin–orbit coupling. Its distance from this cell's last filled level is our DFT code's, with r²SCAN's for PBEsol. A measurement from the Fermi level is higher by that level's height over the edge. An IAO charge is an atom's charge in our DFT code's intrinsic atomic orbitals, in HSE06, without the hole. Atoms keep their numbers in the clean stack. A depth counts from the plane that divides two layers, which an interface's own atoms can lie on either side of. Both interfaces are Si(001) under Si₄O₅N₂. Added atoms follow the last. A change is an atom's binding energy with the defect, less its own in the clean stack. Places in Å count from the defect's centre, with z across the layers. A size check is what a cell of twice the area, relaxed again, would add to a line's initial-state part, going by the potential at that atom in our DFT code's HSE06. The values don't include it.", "mean_lines_of_the_clean_stack": [{"line": "Si 2p", "layer": "Si", "inner_atoms": 81, "of_which_a_hole_counts_in_the_mean": 1, "shift_eV": "the zero", "Si 2p binding energy from the valence edge of Si, eV": {"HSE06": 99.16, "r²SCAN": 99.3, "PBEsol": 99.62}, "standard_deviation_of_their_initial_state_shifts_in_PBEsol_eV": 0.12, "slope_of_the_layer's_initial_state_shifts_along_z_in_PBEsol_eV_per_nm": 0.03, "part of the line that is screening by the other layers, in the continuum model, eV": 0.02}, {"line": "Si 2p", "layer": "amorphous Si₄O₅N₂", "inner_atoms": 14, "of_which_a_hole_counts_in_the_mean": 3, "shift_eV": {"HSE06": 3.64, "r²SCAN": 3.76, "PBEsol": 3.39}, "Si 2p binding energy from the valence edge of Si, eV": {"HSE06": 102.8, "r²SCAN": 103.06, "PBEsol": 103.01}, "standard_deviation_of_their_initial_state_shifts_in_PBEsol_eV": 0.24, "slope_of_the_layer's_initial_state_shifts_along_z_in_PBEsol_eV_per_nm": -0.26, "part of the line that is screening by the other layers, in the continuum model, eV": -0.2}, {"line": "O 1s", "layer": "amorphous Si₄O₅N₂", "inner_atoms": 17, "of_which_a_hole_counts_in_the_mean": 3, "shift_eV": "the zero", "O 1s binding energy from the valence edge of Si, eV": {"HSE06": 532.01, "r²SCAN": 532.35, "PBEsol": 532.5}, "standard_deviation_of_their_initial_state_shifts_in_PBEsol_eV": 0.14, "slope_of_the_layer's_initial_state_shifts_along_z_in_PBEsol_eV_per_nm": -0.26, "part of the line that is screening by the other layers, in the continuum model, eV": -0.19}], "the_same_atoms_in_the_clean_stack": [{"atom": "Si8", "place": "1.0 Å into the Si from interface 2", "bonds_angstrom": {"O233": 1.675, "Si17": 2.291, "Si162": 2.321, "Si16": 2.342}, "iao_charge": 0.49, "Si 2p shift, eV": {"HSE06": 0.72, "r²SCAN": 0.73, "PBEsol": 0.64}, "parts_of_PBEsol's_shift_eV": {"initial_state": 0.19, "final_state": 0.45}}, {"atom": "Si162", "place": "0.9 Å into the amorphous Si₄O₅N₂ from interface 2", "bonds_angstrom": {"O221": 1.622, "O234": 1.64, "N123": 1.718, "Si8": 2.321}, "iao_charge": 1.29, "Si 2p shift, eV": {"HSE06": 1.91, "r²SCAN": 1.99, "PBEsol": 1.73}, "parts_of_PBEsol's_shift_eV": {"initial_state": 0.56, "final_state": 1.17}}, {"atom": "O233", "place": "0.2 Å into the Si from interface 2", "bonds_angstrom": {"Si172": 1.625, "Si8": 1.675}, "bond_angles_degrees": [124], "iao_charge": -0.91, "O 1s shift, eV": {"HSE06": -1.09, "r²SCAN": -1.12, "PBEsol": -1.06}, "parts_of_PBEsol's_shift_eV": {"initial_state": -0.17, "final_state": -0.89}}], "with_the_defect": [{"charge": "0", "net_spin_moment_mu_B": 0, "Fermi levels at which our DFT code's HSE06 has it lowest of the charges that stayed at the defect, in eV over the valence edge of Si where that layer comes nearest, in a gap of 1.13 eV": [0.0, 1.13], "place": "0.5 Å into the Si from interface 2", "new_bonds_angstrom": {"Si8–O237": 1.65, "Si162–O237": 1.59}, "broken_bonds_angstrom": {"Si8–Si162": 2.81}, "atoms_with_a_hole": [{"atom": "O237", "which": "added", "place": "0.5 Å into the Si from interface 2", "bonds_angstrom": {"Si162": 1.591, "Si8": 1.653}, "bond_angles_degrees": [120], "iao_charge": -0.9, "O 1s shift, eV": {"HSE06": -0.83, "r²SCAN": -0.85, "PBEsol": -0.82}, "parts_of_PBEsol's_shift_eV": {"initial_state": -0.16, "final_state": -0.66}, "size_check_eV": -0.01}, {"atom": "Si8", "which": "bonded to the added O", "place": "1.2 Å into the Si from interface 2", "bonds_angstrom": {"O233": 1.644, "O237": 1.653, "Si17": 2.28, "Si16": 2.324}, "iao_charge": 1.02, "Si 2p shift, eV": {"HSE06": 1.39, "r²SCAN": 1.44, "PBEsol": 1.26}, "parts_of_PBEsol's_shift_eV": {"initial_state": 0.57, "final_state": 0.69}, "change_eV": {"HSE06": 0.67, "r²SCAN": 0.71, "PBEsol": 0.62}, "parts_of_PBEsol's_change_eV": {"initial_state": 0.38, "final_state": 0.24}, "size_check_eV": 0.0}, {"atom": "Si162", "which": "bonded to the added O", "place": "1.1 Å into the amorphous Si₄O₅N₂ from interface 2", "bonds_angstrom": {"O237": 1.591, "O221": 1.593, "O234": 1.625, "N123": 1.704}, "iao_charge": 1.72, "Si 2p shift, eV": {"HSE06": 2.73, "r²SCAN": 2.85, "PBEsol": 2.5}, "parts_of_PBEsol's_shift_eV": {"initial_state": 0.75, "final_state": 1.75}, "change_eV": {"HSE06": 0.81, "r²SCAN": 0.86, "PBEsol": 0.77}, "parts_of_PBEsol's_change_eV": {"initial_state": 0.18, "final_state": 0.59}, "size_check_eV": -0.01}, {"atom": "O233", "which": "2.7 Å from the defect's centre", "place": "0.1 Å into the Si from interface 2", "bonds_angstrom": {"Si172": 1.618, "Si8": 1.644}, "bond_angles_degrees": [136], "iao_charge": -0.91, "O 1s shift, eV": {"HSE06": -0.84, "r²SCAN": -0.85, "PBEsol": -0.83}, "parts_of_PBEsol's_shift_eV": {"initial_state": -0.11, "final_state": -0.72}, "change_eV": {"HSE06": 0.25, "r²SCAN": 0.26, "PBEsol": 0.24}, "parts_of_PBEsol's_change_eV": {"initial_state": 0.06, "final_state": 0.18}, "size_check_eV": 0.01}], "near_atoms_angstrom": {"O237": [0.0, 0.0, 0.0], "Si162": [-0.14, 0.11, -1.58], "Si8": [1.47, 0.24, 0.72], "O234": [-0.16, 1.7, -1.88], "O221": [-1.44, -0.61, -2.16], "O233": [2.68, 0.11, -0.39], "N123": [1.18, -0.54, -2.45], "Si17": [1.39, -1.76, 1.82], "O120": [-2.66, 0.88, 1.41], "O121": [-2.94, -1.15, 0.09], "Si16": [1.52, 2.41, 1.54], "O193": [-0.2, -3.21, -0.83], "Si26": [-0.66, -1.61, 2.92], "Si172": [2.77, -0.18, -1.98], "Si7": [1.16, -3.35, 0.07], "Si3": [-3.56, 0.35, 0.16], "Si14": [-2.6, -1.94, 1.53]}, "PBEsol's initial-state changes of the near atoms' lines, with no hole, eV": {"Si162 2p": 0.18, "Si8 2p": 0.38, "O234 1s": 0.01, "O221 1s": 0.01, "O233 1s": 0.06, "N123 1s": 0.14, "Si17 2p": -0.11, "O120 1s": -0.08, "O121 1s": -0.02, "Si16 2p": -0.15, "O193 1s": 0.03, "Si26 2p": 0.0, "Si172 2p": 0.15, "Si7 2p": 0.07, "Si3 2p": 0.0, "Si14 2p": 0.03}}], "agreement_of_the_functionals_on_the_changes": {"margin": 0.1, "all methods": {"on_each_atom's_sign": {"agree": 3, "disagree": 0}, "on_each_pair's_order": {"agree": 3, "disagree": 0}}, "r²SCAN against HSE06": {"on_each_atom's_sign": {"agree": 3, "disagree": 0}, "on_each_pair's_order": {"agree": 3, "disagree": 0}, "mean_difference": 0.0333, "mean_absolute_difference_as_percent_of_the_mean_size": 5.8, "mean_absolute_difference_in_changes_between_atoms_as_percent_of_their_mean_size": 7.1}, "PBEsol against HSE06": {"on_each_atom's_sign": {"agree": 3, "disagree": 0}, "on_each_pair's_order": {"agree": 3, "disagree": 0}, "mean_difference": -0.0333, "mean_absolute_difference_as_percent_of_the_mean_size": 5.8, "mean_absolute_difference_in_changes_between_atoms_as_percent_of_their_mean_size": 7.1}}, "median minutes for one hole on 32 CPUs, with each functional starting from the last one's orbitals": {"PBEsol": 2.5, "r²SCAN": 3.3, "HSE06": 14.5}, "run_times": ["single points of the ground state in VASP, in PBEsol, then r²SCAN, then HSE06, 2 runs (236 to 237 atoms): 1,782 to 2,819 s each on 32 vCPUs (AMD EPYC).", "single points with a core hole in VASP, in PBEsol, then r²SCAN, then HSE06, 14 runs (236 to 237 atoms): 923 to 1,903 s each on 32 vCPUs (AMD EPYC, Intel Xeon)."]}